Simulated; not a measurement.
{"formula": "Na3ScF6", "space_group": "P2_1/c", "property": "Seebeck coefficient against doping and temperature", "of": {"carriers": "electrons"}, "method": {"name": "Boltzmann equation at a constant relaxation time, on r²SCAN's bands with spin–orbit coupling", "program": "The DFT code and BoltzTraP2 26.3.1", "known_error": "In our only tests with gaps over 1 eV in r²SCAN, on three oxides and TiCoSb, whose gaps reach 2.2 eV, it fell short of all 14 measured coefficients, typically by a third. Our checks add no k-points between the lines that a note describes, so a value can occasionally be off by several times what they show, above all where many bands cross near an edge, as in a supercell."}, "notes": ["Each mass is that of one parabolic band with as many electrons and the same conductivity or Seebeck coefficient.", "The values without an axis are for grains of all orientations side by side. In so low a symmetry the axes are the conductivity's principal ones, which are found anew at each doping and temperature.", "While one sign of carrier conducts, the coefficient depends on how the relaxation time changes with energy, and not on its length. The second set of values has scattering in proportion to the density of states, which in doped crystals missed measurements by more, nearly always falling short, and sometimes had the wrong sign.", "Doping only moves the Fermi level in the static crystal's bands, which is crude at 10²¹ per cm³. Phonon drag and polarons are left out, and whether the crystal can be so doped or so heated isn't calculated.", "The remaining notes are on the crystal's structure and ground state.", "The gap of a halide in r²SCAN is typically 25 to 35% too narrow, by our tests."], "caution": "Some of these results are doubtful; see the notes after them.", "values": {"net_doping_per_cm3": [1e+18, 1e+19, 1e+20, 1e+21], "seebeck_coefficient_microvolt_per_K": {"300 K": [-889, -691, -492, -295], "600 K": [-973, -775, -577, -379], "900 K": [-1057, -859, -661, -464]}, "seebeck_coefficient_with_scattering_by_density_of_states_microvolt_per_K": {"300 K": [-796, -598, -400, -204], "600 K": [-1094, -896, -698, -507], "900 K": [-1156, -958, -759, -561]}, "seebeck_coefficient_by_axis_microvolt_per_K": {"best conducting": {"300 K": [-903, -704, -506, -308], "600 K": [-959, -761, -562, -364], "900 K": [-1025, -826, -628, -430]}, "second": {"300 K": [-878, -679, -481, -284], "600 K": [-982, -783, -585, -388], "900 K": [-1075, -876, -678, -481]}, "third": {"300 K": [-875, -676, -478, -280], "600 K": [-994, -796, -597, -401], "900 K": [-1093, -894, -696, -499]}}, "conductivity_over_relaxation_time_1e18_per_ohm_m_s": {"300 K": [0.00012, 0.0012, 0.012, 0.12], "600 K": [7.3e-05, 0.00073, 0.0073, 0.072], "900 K": [7.7e-05, 0.00077, 0.0077, 0.077]}, "conductivity_over_relaxation_time_by_axis_1e18_per_ohm_m_s": {"best conducting": {"300 K": [0.00018, 0.0018, 0.018, 0.17], "600 K": [0.00011, 0.0011, 0.011, 0.11], "900 K": [0.0001, 0.001, 0.01, 0.1]}, "second": {"300 K": [0.0001, 0.001, 0.01, 0.098], "600 K": [6e-05, 0.0006, 0.006, 0.059], "900 K": [6.8e-05, 0.00068, 0.0068, 0.068]}, "third": {"300 K": [8.6e-05, 0.00086, 0.0085, 0.08], "600 K": [5e-05, 0.0005, 0.005, 0.049], "900 K": [6.1e-05, 0.00061, 0.0061, 0.061]}}, "fermi_level_above_the_conduction_band_bottom_eV": {"300 K": [-0.22, -0.16, -0.1, -0.04], "600 K": [-0.49, -0.37, -0.25, -0.13], "900 K": [-0.77, -0.59, -0.41, -0.23]}, "conductivity_mass_in_electron_masses": {"300 K": [230, 230, 230, 240], "600 K": [390, 390, 390, 390], "900 K": [370, 370, 370, 370]}, "seebeck_mass_in_electron_masses": {"300 K": [21, 21, 21, 21], "600 K": [21, 21, 21, 21], "900 K": [26, 26, 26, 26]}, "highest_power_factor_over_relaxation_time_1e10_W_per_m_K2_s": {"300 K": 1.0, "600 K": 1.0, "900 K": 1.6}, "doping_at_that_power_factor_per_cm3": {"300 K": 1e+21, "600 K": 1e+21, "900 K": 1e+21}, "seebeck_coefficient_at_that_power_factor_microvolt_per_K": {"300 K": -295, "600 K": -379, "900 K": -464}, "gap_of_these_bands_eV": 7.95}, "structure": {"cell": {"a": 5.536, "b": 5.792, "c": 9.666, "beta": 123.73}, "sites": [["Na", "2a", 0, 0, 0], ["Na", "4e", 0.221, 0.0596, 0.7399], ["Sc", "2d", 0.5, 0, 0.5], ["F", "4e", 0.1474, 0.1792, 0.4455], ["F", "4e", 0.2483, 0.7137, 0.4198], ["F", "4e", 0.3966, 0.0682, 0.2681]], "relaxed_in": "r²SCAN", "starting_structure": "a measured one from the Crystallography Open Database"}, "ground_state": {"method": "r²SCAN", "program": "dft", "energy_above_hull_meV_per_atom": 0, "magnetic_order": "none"}, "notes_on_the_results": {"notes": ["The electrons are so heavy that they may hop rather than move in bands, which the calculation assumes.", "The bands have a gap of 7.95 eV, against a gap of 7.95 eV without spin–orbit coupling.", "Within 0.3 eV of their bottom, the conduction bands have minima at Γ (one valley), at the zone-boundary point k = (0.5, 0.5, 0) (one valley, 0.03 eV higher), at the zone-boundary point k = (0.5, 0.5, −0.5) (one valley, 0.04 eV higher), at the zone-boundary point k = (0.5, 0.5, 0) (one valley, 0.06 eV higher) and further off at other points. Here k is in the reciprocal axes of the conventional cell. Valleys with a barrier of under 15 meV between them count as one. Where two bands cross, the interpolation can make the crossing look like a valley.", "The sums count the calculated bands' states within 1.2 eV of the band edges, with BoltzTraP2's limit on the Fermi function's argument (fd._FD_XMAX) set to 60. For the second set, our script finds the mean squared velocity at each energy in bins of 0.005 meV, on up to eight randomly shifted k-meshes.", "BoltzTraP2 interpolated the bands from 320 k-points that symmetry leaves distinct, and misses further points near the edges by about 1 meV. The crystal's lattice planes lie up to 8.0 Å apart, so each k-point near a band edge was put on a line of 12 across the zone, at right angles to those planes. As a check, the sums were repeated with lines of half as many, and with a Fourier series that is smoother from one line to the next, each time with other random shifts. That changes the given tables of Seebeck coefficients and conductivities by 3% or less, with a coefficient's size taken as at least 86 μV/K and at most 500.", "The highest power factor is sought among the dopings of 10¹⁷ to 10²¹ per cm³ that give the coefficient the carriers' own sign, and leave the Fermi level within 0.5 eV of the gap. At 300, 600 and 900 K it is still rising at one of those limits."]}, "run_times": {"this_property": ["r²SCAN+SOC single point with band energies, 2 runs (20 atoms, 36 k-points): 19 s (bands at 80 k-points) and 21 s (bands at 48 k-points) on 16 vCPUs (AMD EPYC).", "r²SCAN+SOC single point with band energies, 2 runs (20 atoms, 36 k-points, bands at 119 k-points): 76 to 80 s each on 16 vCPUs (Intel Xeon).", "BoltzTraP2, band interpolation and Boltzmann transport, 3 runs (20 atoms, 32 bands): from 41 s (164 irreducible k-points) to 47 s (320 irreducible k-points) on 4 vCPUs (AMD EPYC), summing to 2.2 min.", "BoltzTraP2, band interpolation and search for valleys (20 atoms, 32 bands, 88 irreducible k-points): 2 s on 4 vCPUs (Intel Xeon).", "Together these used 61 vCPU-minutes."]}}